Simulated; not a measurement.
{"formula": "C12H11IN2O", "space_group": "P-1", "property": "effective masses", "method": {"name": "r²SCAN+rVV10 without spin–orbit coupling or phonons, as the bare bands' conductivity masses, averaged over each edge's carriers at 300 K", "program": "The DFT code and BoltzTraP2 26.3.1"}, "notes": ["A carrier's mass is the harmonic mean over directions.", "The distance to the next band is the least at one k-point, among the states within 0.1 eV of the edge.", "A density-of-states mass gives the effective density of states at 300 K, and can lie under the conductivity mass where a band isn't parabolic.", "Coordinates of k are in the reciprocal axes of the conventional cell.", "The remaining notes are on the crystal's structure and ground state.", "In a crystal of molecules, the gap in r²SCAN+rVV10 was typically 35 to 45% narrower than by G₀W₀ in our tests."], "values": {"electron_mass_mₑ": 8.0, "electron_masses_by_direction_mₑ": {"at 6° from c": 4.2, "at 19° from [1−10]": 10, "at 27° from a": 25}, "electron_density_of_states_mass_mₑ": 6.8, "effective_density_of_conduction_states_at_300_K_per_cm3": 4.4e+20, "conduction_bottom_at": "zone-boundary point k = (0.5, 0.5, 0)", "distance_to_the_next_conduction_band_eV": 0.09, "hole_mass_mₑ": 6.1, "hole_masses_by_direction_mₑ": {"at 15° from a": 3.6, "at 26° from [11−1]": 7.4, "at 8° from [1−1−1]": 13}, "hole_density_of_states_mass_mₑ": 5.0, "effective_density_of_valence_states_at_300_K_per_cm3": 2.8e+20, "valence_top_at": "zone-boundary point k = (0.5, 0, 0.5)", "distance_to_the_next_valence_band_eV": 0.09}, "structure": {"cell": {"a": 7.099, "b": 7.24, "c": 11.892, "alpha": 75.07, "beta": 74.7, "gamma": 76.98}, "sites": [["C", "2i", 0.0326, 0.2499, 0.4146], ["C", "2i", 0.0546, 0.2336, 0.5281], ["C", "2i", 0.1177, 0.7672, 0.3686], ["C", "2i", 0.1754, 0.3009, 0.1944], ["C", "2i", 0.1986, 0.2695, 0.3196], ["C", "2i", 0.2526, 0.0319, 0.7433], ["C", "2i", 0.2749, 0.2046, 0.6607], ["C", "2i", 0.2838, 0.0159, 0.8561], ["C", "2i", 0.3345, 0.3552, 0.6875], ["C", "2i", 0.3431, 0.164, 0.8856], ["C", "2i", 0.3705, 0.3332, 0.7998], ["C", "2i", 0.4075, 0.2319, 0.4472], ["H", "2i", 0.0426, 0.4062, 0.1795], ["H", "2i", 0.1129, 0.7459, 0.5993], ["H", "2i", 0.1042, 0.9012, 0.3014], ["H", "2i", 0.1271, 0.6497, 0.3241], ["H", "2i", 0.2175, 0.9126, 0.718], ["H", "2i", 0.3071, 0.3472, 0.1317], ["H", "2i", 0.2532, 0.7511, 0.3992], ["H", "2i", 0.1569, 0.1658, 0.1763], ["H", "2i", 0.3558, 0.4871, 0.6209], ["H", "2i", 0.3679, 0.1489, 0.9737], ["H", "2i", 0.4199, 0.4495, 0.8203], ["O", "2i", 0.4276, 0.7895, 0.5314], ["N", "2i", 0.2397, 0.2259, 0.5441], ["N", "2i", 0.3772, 0.2647, 0.335], ["I", "2i", 0.2346, 0.7622, 0.9855]], "relaxed_in": "r²SCAN+rVV10", "starting_structure": "a measured one from the Crystallography Open Database"}, "ground_state": {"method": "r²SCAN+rVV10", "program": "dft", "energy_above_hull_meV_per_atom": 231, "magnetic_order": "none"}, "notes_on_the_results": {"notes": ["The remaining notes are on the crystal's structure and ground state.", "Its volume ends 8% smaller than in the measured structure from which it began. The calculation leaves out thermal and zero-point expansion."], "on_the_method": {"known_error": "We have no test on crystals of molecules or on bands as narrow as its electrons' and holes', whose masses depend strongly on the functional, and whose real carriers often hop as small polarons."}}, "run_times": {"this_property": ["r²SCAN+rVV10 single point with band energies, 4 runs (54 atoms, 24 k-points): from 28 s (bands at 55 k-points) to 74 s (bands at 320 k-points) on 16 vCPUs (Intel Xeon), summing to 3.5 min.", "BoltzTraP2, band interpolation and Boltzmann transport (54 atoms, 6 bands, 320 irreducible k-points): 4 s on 4 vCPUs (AMD EPYC).", "Together these used 57 vCPU-minutes."]}}